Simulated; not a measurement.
{"subject": "a clean grain boundary", "material": "Mo (bcc)", "boundary": "Σ39 (752)[-111] symmetric tilt boundary", "method": "Plane-wave PAW DFT in our DFT code, at 0 K, without vibrations or spin–orbit coupling. The cell is a periodic bicrystal of 70 atoms, with two equivalent boundaries about 13 Å apart. r²SCAN relaxed its atoms (to 0.01 eV/Å, from a shaken start in place of the program's test for saddles) and its third vector, with the other two held at r²SCAN's bulk lattice. The boundary's energy is the bicrystal's excess over the perfect crystal, on the same k-points in the plane. The work of separation is the energy to part one boundary into two faces in the same repeat, so it has no plastic work and no larger reconstruction. The faces are as the cut leaves them, and may keep part of the boundary. r²SCAN relaxed the faces on a coarser mesh, and their energy is on the bicrystal's. The values in PBEsol and RPBE are single points on r²SCAN's structures, scaled evenly to each method's own bulk volume. The bicrystal's mesh has 80 k-points, a Gaussian smearing of 0.15 eV is extrapolated to none, and the smooth cutoff's middle is 450 eV in r²SCAN, 450 eV in PBEsol and 450 eV in RPBE. The search for lower electronic states was on for these energies.", "search": "Potentials only proposed the structures. 2,996 trials, many with annealing, varied the grains' slide and the boundary's number of atoms, in repeats of up to 2 coincidence cells. Most ran on the learned potential NEP89, and the learned potential PET-MAD ranked the best. The first two searches, which were independent, ended on the same energy. r²SCAN relaxed 6 candidates, and this is the lowest that ended soundly, or the simplest within 0.003 J/m² plus 0.7% of it. The cut is the weakest that the potential found among 57 flat and wavy ones, with the two weakest compared in r²SCAN.", "lab_check": "This sort missed its lab check, of clean boundaries in metals. The median of three of our higher-energy boundaries stood for a polycrystal. The energies were measured hot, and ours are at 0 K. Works of separation are unchecked.", "our_tests": "These are of samples from all our crystals. Of 62 boundaries searched again, about three times as long and from other seeds, 4 fell by 3 to 5% in energy and no other by over 1%. In 30, grains 1.7 times as thick changed the energy by 1.3% on average (at most 6.5%), and the excess volume by 0.03 Å (10% of its mean). Relaxing 13 again, with no symmetry and the program's own tolerances and test for saddles, left 12 within 0.5%, while one grain of the other transformed. On six, VASP's r²SCAN was within 3% of our DFT code's in the work of separation, and in the energy within 4%, or 0.003 J/m² for a twin of 0.02.", "geometry": {"relation": "The upper grain is the lower one turned by 180° about the boundary's normal.", "disorientation_deg": 32.2, "lower_grain's_directions": {"x": "[-111]", "y": "[1-34]"}, "r²SCAN_lattice_constants_A": [3.151, 3.151, 3.151], "in_series": ["symmetric tilt about [-111], at 32.2° (the tilt angle, which is 0° on (110))"]}, "boundary_energy_J_m2": {"r²SCAN": 2.092, "PBEsol": 2.062, "RPBE": 1.88}, "work_of_separation_J_m2": {"r²SCAN": 4.35, "PBEsol": 4.62, "RPBE": 3.74}, "agreement": "The methods agree on the sign of the boundary's energy, and span 10% of r²SCAN's value. The methods agree on the sign of the work of separation, and span 20% of r²SCAN's value.", "r²SCAN_form": {"about": "A bond joins atoms within 3.8 Å. An atom is disturbed if its nearest shells, of twelve or more atoms, lie, as a root mean square, over a tenth of the shortest bond from their places in either grain. A hole's radius is the distance from its middle to the nearest nucleus. Counts are for one boundary.", "excess_volume_A3_per_A2": 0.25, "repeat_in_coincidence_cells": 1, "repeat's_area_A2": 43.8, "the_boundary's_plane_is": "no mirror or glide plane", "disturbed_atoms_per_nm2": 29.7, "net_bonds_missing_per_nm2": 6.8, "bonds_cut_in_separation_per_nm2": 57.0, "shortest_distances_A": {"bicrystal": {"Mo–Mo": 2.42}, "bulk": {"Mo–Mo": 2.73}}, "roomiest_hole's_radius_A": {"bicrystal": 2.12, "bulk": 1.76}}, "r²SCAN_sites": {"about": "The 12 most disturbed of the boundary's unlike sites, and then the bulk's.", "columns": ["element", "height_over_the_boundary_A", "in_each_repeat", "bonds", "shortest_bond_A", "mean_bond_A", "voronoi_volume_A3", "bader_charge_e"], "rows": [["Mo", -0.69, 1, 12, 2.54, 2.86, 15.9, -0.18], ["Mo", 0.54, 1, 12, 2.49, 2.85, 15.6, -0.16], ["Mo", -0.63, 1, 12, 2.42, 2.81, 14.8, -0.16], ["Mo", 0.59, 1, 14, 2.55, 2.99, 16.8, -0.01], ["Mo", 0.9, 1, 15, 2.66, 3.07, 17.7, 0.1], ["Mo", -1.06, 1, 15, 2.7, 3.1, 18.3, 0.08], ["Mo", -0.94, 1, 15, 2.64, 3.04, 17.4, 0.12], ["Mo", -1.82, 1, 14, 2.49, 2.99, 16.2, -0.03], ["Mo", 1.62, 1, 14, 2.42, 2.98, 16.0, -0.03], ["Mo", 2.35, 1, 13, 2.55, 2.93, 16.6, -0.02], ["Mo", 1.68, 1, 14, 2.54, 3.01, 16.8, -0.01], ["Mo", -2.4, 1, 13, 2.58, 2.91, 16.5, 0.02], ["Mo", "bulk", null, 14, 2.73, 2.91, 15.6, 0.0]]}, "r²SCAN_other_forms": [{"repeat_in_coincidence_cells": 2, "boundary_energy_J_m2": 2.24, "excess_volume_A3_per_A2": 0.29}], "r²SCAN_structure": {"about": "The relaxed bicrystal, in Cartesian Å. One boundary lies at z = 12.74, and the other at about 0.", "cell": [[2.729, 0.0, 0.0], [0.0, 16.066, 0.0], [0.0, 0.0, 25.476]], "atoms": ["Mo 0.99 13.37 0.54", "Mo 1.84 6.52 0.59", "Mo 0.23 15.90 0.90", "Mo 1.28 9.27 1.62", "Mo 2.14 2.41 1.68", "Mo 0.21 11.66 2.24", "Mo 1.08 4.83 2.35", "Mo 2.02 14.15 2.90", "Mo 0.24 7.28 3.17", "Mo 1.16 0.53 3.44", "Mo 2.07 9.80 4.01", "Mo 0.23 2.99 4.17", "Mo 1.13 12.29 4.69", "Mo 2.07 5.45 4.90", "Mo 0.21 14.76 5.35", "Mo 1.15 7.93 5.68", "Mo 2.07 1.15 5.98", "Mo 0.22 10.44 6.47", "Mo 1.15 3.61 6.69", "Mo 2.06 12.91 7.17", "Mo 0.26 6.06 7.39", "Mo 1.15 15.36 7.84", "Mo 2.07 8.58 8.17", "Mo 0.24 1.75 8.48", "Mo 1.13 11.09 9.01", "Mo 2.05 4.22 9.22", "Mo 0.27 13.50 9.66", "Mo 1.18 6.66 9.82", "Mo 2.07 15.98 10.34", "Mo 0.22 9.25 10.64", "Mo 1.04 2.32 10.92", "Mo 2.07 11.66 11.68", "Mo 0.23 4.84 11.80", "Mo 1.29 14.21 12.04", "Mo 2.14 7.33 12.11", "Mo 1.74 2.69 13.28", "Mo 0.89 9.55 13.33", "Mo 2.50 0.17 13.64", "Mo 1.45 6.80 14.36", "Mo 0.59 13.65 14.42", "Mo 2.52 4.41 14.97", "Mo 1.65 11.24 15.09", "Mo 0.71 1.91 15.64", "Mo 2.49 8.78 15.91", "Mo 1.57 15.54 16.18", "Mo 0.66 6.26 16.75", "Mo 2.50 13.07 16.91", "Mo 1.60 3.77 17.43", "Mo 0.66 10.62 17.64", "Mo 2.52 1.30 18.09", "Mo 1.58 8.14 18.42", "Mo 0.66 14.92 18.72", "Mo 2.51 5.63 19.21", "Mo 1.58 12.46 19.43", "Mo 0.67 3.16 19.91", "Mo 2.47 10.00 20.13", "Mo 1.58 0.70 20.58", "Mo 0.66 7.49 20.91", "Mo 2.49 14.31 21.22", "Mo 1.60 4.98 21.75", "Mo 0.68 11.85 21.96", "Mo 2.46 2.57 22.40", "Mo 1.55 9.41 22.56", "Mo 0.66 0.08 23.07", "Mo 2.51 6.82 23.37", "Mo 1.69 13.75 23.66", "Mo 0.66 4.41 24.42", "Mo 2.50 11.23 24.54", "Mo 1.44 1.85 24.78", "Mo 0.59 8.74 24.85"]}, "run_times": ["search for the boundary's low forms, on the learned potential NEP89 (in LAMMPS) and the learned potential PET-MAD, 2 runs: 763 to 790 s each on 16 vCPUs (AMD EPYC).", "r²SCAN relaxation of the bulk, in our DFT code (1 atoms): 12 s on 16 vCPUs (AMD EPYC).", "r²SCAN relaxation of one form of the boundary, with single points of it and of the perfect crystal, in our DFT code, 5 runs (70 to 74 atoms): 439 to 663 s each on 16 vCPUs (AMD EPYC).", "r²SCAN relaxation of one form of the boundary, with single points of it and of the perfect crystal, in our DFT code (146 atoms): 699 s on 32 vCPUs (AMD EPYC).", "r²SCAN single points of the bicrystal and the perfect crystal, in our DFT code (70 atoms): 875 s on 16 vCPUs (AMD EPYC).", "search for the weakest cut, on the learned potential PET-MAD (70 atoms): 88 s on 16 vCPUs (AMD EPYC).", "r²SCAN relaxation and single point of the cleaved cell, in our DFT code, 2 runs (70 atoms): 1,164 to 1,422 s each on 16 vCPUs (AMD EPYC).", "PBEsol relaxation of the bulk, in our DFT code (1 atoms): 13 s on 16 vCPUs (AMD EPYC).", "PBEsol single points of the bicrystal and the perfect crystal, in our DFT code (70 atoms): 408 s on 16 vCPUs (AMD EPYC).", "PBEsol single point of the cleaved cell, in our DFT code (70 atoms): 363 s on 16 vCPUs (AMD EPYC).", "RPBE relaxation of the bulk, in our DFT code (1 atoms): 13 s on 16 vCPUs (AMD EPYC).", "RPBE single points of the bicrystal and the perfect crystal, in our DFT code (70 atoms): 386 s on 16 vCPUs (AMD EPYC).", "RPBE single point of the cleaved cell, in our DFT code (70 atoms): 561 s on 16 vCPUs (AMD EPYC).", "r²SCAN single points of the bicrystal and the perfect crystal, in our DFT code (146 atoms): 1,215 s on 32 vCPUs (AMD EPYC)."]}